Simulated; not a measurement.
{"formula": "CsRbLi4Sb2", "space_group": "Pmm2", "property": "effective masses", "method": {"name": "r²SCAN+rVV10 without spin–orbit coupling or phonons, as the bare bands' conductivity masses, averaged over each edge's carriers at 300 K", "program": "The DFT code and BoltzTraP2 26.3.1", "known_error": "In our tests against HSE06 with spin–orbit coupling, r²SCAN's mean masses were 8% off for the electrons of 12 semiconductors and 13% off for the holes of nine, which were mostly too light."}, "notes": ["A carrier's mass is the harmonic mean over directions.", "The distance to the next band is the least at one k-point, among the states within 0.1 eV of the edge.", "Spin–orbit coupling on its heavy atoms can change the masses markedly.", "The remaining notes are on the crystal's structure and ground state.", "Without spin–orbit coupling, a narrow gap in r²SCAN+rVV10 of a compound of Sb, Te, Hg or Tl can be too wide as well as too narrow."], "values": {"electron_mass_mₑ": 0.3, "electron_masses_by_direction_mₑ": {"along b": 0.23, "along c": 0.28, "along a": 0.45}, "electron_density_of_states_mass_mₑ": 0.29, "effective_density_of_conduction_states_at_300_K_per_cm3": 4e+18, "conduction_bottom_at": "Γ", "distance_to_the_next_conduction_band_eV": 0.63, "hole_mass_mₑ": 0.48, "hole_masses_by_direction_mₑ": {"along a": 0.21, "along b": 0.72, "along c": 19}, "hole_density_of_states_mass_mₑ": 1.1, "effective_density_of_valence_states_at_300_K_per_cm3": 2.9e+19, "valence_top_at": "Γ", "distance_to_the_next_valence_band_eV": 0.3}, "structure": {"cell": {"a": 4.785, "b": 7.405, "c": 6.848}, "sites": [["Cs", "1a", 0, 0, 0], ["Rb", "1d", 0.5, 0.5, 0.2075], ["Li", "2g", 0, 0.1892, 0.5175], ["Li", "2h", 0.5, 0.3119, 0.6888], ["Sb", "1b", 0, 0.5, 0.751], ["Sb", "1c", 0.5, 0, 0.4593]], "relaxed_in": "r²SCAN+rVV10", "starting_structure": "a calculated one from the Open Quantum Materials Database"}, "ground_state": {"method": "r²SCAN+rVV10", "program": "dft", "energy_above_hull_meV_per_atom": 3, "magnetic_order": "none"}, "run_times": {"this_property": ["r²SCAN+rVV10 single point with band energies (8 atoms, 54 k-points, bands at 48 k-points): 20 s on 4 vCPUs (Intel Xeon).", "r²SCAN+rVV10 single point with band energies, 5 runs (8 atoms, 54 k-points): from 6 s (bands at 251 k-points) to 12 s (bands at 248 k-points) on 16 vCPUs, summing to 43 s.", "BoltzTraP2, band interpolation and Boltzmann transport (8 atoms, 3 bands, 680 irreducible k-points): 17 s on 4 vCPUs (AMD EPYC).", "Together these used 14 vCPU-minutes."]}}